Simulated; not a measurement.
{"formula": "Na4ReN3", "space_group": "Cc", "property": "band gap under pressure", "method": {"name": "r²SCAN, from cells of slightly less and more volume with the shape and atoms relaxed, at 0 K", "program": "dft", "known_error": "In our tests of r²SCAN on nine mostly stiff crystals without moments, the gap's dE/d ln V was on average 1.0 eV from the measured one and its dE/dP 7 meV per GPa, though a soft crystal's error per GPa can be many times that."}, "notes": ["The slopes leave out spin–orbit coupling, which can change them.", "The remaining notes are on the crystal's structure and ground state.", "The gap in r²SCAN is typically 20 to 30% too narrow, by our tests."], "caution": "Some of these results are doubtful; see the notes after them.", "values": {"gap_slope_with_pressure_meV_per_GPa": -9.1, "gap_slope_with_log_volume_eV": 0.41, "least_direct_gap_slope_with_log_volume_eV": 0.01, "hydrostatic_bulk_modulus_GPa": 44.5}, "structure": {"cell": {"a": 10.873, "b": 5.985, "c": 8.819, "beta": 114.43}, "sites": [["Na", "4a", 0, 0.1407, 0], ["Na", "4a", 0.0782, 0.3033, 0.6801], ["Na", "4a", 0.192, 0.1639, 0.4038], ["Na", "4a", 0.2766, 0.3235, 0.0701], ["Re", "4a", 0.4064, 0.1519, 0.7924], ["N", "4a", 0.055, 0.4926, 0.9118], ["N", "4a", 0.2435, 0.0192, 0.688], ["N", "4a", 0.439, 0.4237, 0.7332]], "relaxed_in": "r²SCAN", "starting_structure": "a calculated one from the Materials Project"}, "ground_state": {"method": "r²SCAN", "program": "dft", "energy_above_hull_meV_per_atom": 0, "band_gap_eV": 2.91, "band_gap_with_spin_orbit_eV": 2.86, "magnetic_order": "none"}, "notes_on_the_results": {"notes": ["With 2% less and more volume (steps of 0.02 in ln V), and the shape and atoms relaxed, the pressure changes by +0.93 and −0.84 GPa, which is a bulk modulus of 44.5 GPa. Each 1% of volume changes a by 0.38%, b by 0.35% and c by 0.40%, and the angles too.", "The r²SCAN gap changes by −8 meV when squeezed and by +8 meV when stretched, so dE/d ln V is 0.41 eV and dE/dP is −9.1 meV per GPa.", "The least direct gap changes by −1 meV when squeezed and by 0 meV when stretched, so its dE/d ln V is 0.01 eV and its dE/dP is −0.3 meV per GPa.", "A slope of under 1 eV in the volume is within the method's error, so even its sign is unsure."]}, "run_times": {"this_property": ["r²SCAN relaxation in a fixed cell, 7 runs (16 atoms, 189 k-points): from 24 s (3 steps) to 37 s (4 steps) on 16 vCPUs (AMD EPYC), summing to 3.6 min.", "r²SCAN single point with band energies, 3 runs (16 atoms): from 9 s to 10 s (both of those: 45 k-points, bands at 54 k-points) on 16 vCPUs (AMD EPYC), summing to 29 s.", "Together these used 65 vCPU-minutes."]}}